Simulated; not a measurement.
{"material": "amorphous Ti₀.₇Sc₀.₃O₁.₈₅ on GaN", "family": "amorphous insulators on GaN and silicon carbide", "design": {"channel": "GaN", "host": "Ti", "guest": "Sc", "share": 0.3, "nitrogen": 0}, "what": "one periodic stack of amorphous Ti₀.₇Sc₀.₃O₁.₈₅ and GaN(0001), with two interfaces", "formula": "Ga120Sc12Ti28H18N120O83", "method": "Quenched from the melt with the learned potential PET-MAD, and partly relaxed in r²SCAN with the channel's inner planes held. The barriers use this stack's line-up, HSE06 edges for the channel, and dielectric-dependent PBE0 edges for the vibrating glass. The channel is two mirrored halves, whose backs are capped with hydrogen and face each other across a gap.", "check_against_measurements": {"summary": "Barriers for holes were compared with 18 photoemission values from three groups, mostly of simple oxides on GaN. A change of insulator within one group's values was 0.63 eV off, against 1.03 eV for predicting no change, but among the metal oxides alone it was hardly better than predicting no change. Barriers for electrons failed the same check (1.6 eV off, no better than no change), and oxynitrides, the interface's own dipole and the other properties are unchecked.", "properties": {"barrier for holes": {"bar": "missed, with an error in a change of 0.63 eV, where 0.5 was allowed and predicting no change gives 1.03", "least_change_taken_as_resolved": "0.65 eV"}}, "failed": {"barrier for electrons": "an error in a change of 1.63 eV, against a bar of 0.50 and 1.60 for predicting no change"}}, "known_limit": "Against 12 measured cases on GaN and SiC, ten of this method's conduction edges were within about 0.8 eV, as often high as low. MgO's was about 3 eV too low, and that of an oxide of Al and Ti 1.5 eV too high. So a change in the barrier for electrons between insulators was no better than predicting none.", "caveats": ["By our own rule, a cell is partly crystallised if its cations' strongest Bragg peak is over half a perfect crystal's. Glassy ones have 0.15 to 0.4 of it, and some lie between.", "The hybrid's gaps of these glasses can miss those of real films by about 2 eV either way. Silica's is 9.9 eV against a measured 8.9 (Afanas'ev and Stesmans, 2000), and MgO's barriers on GaN are 2.3 eV for holes and 0.1 for electrons, against a measured 1.2 and 2.8 (Supardan and colleagues, 2019)."], "against_photoemission": "This very pair wasn't compared. In the check's TiO₂ on GaN, the insulator's conduction edge over the channel's valence edge is 0.53 eV above one group's measured value, and the barrier for holes is 0.34 eV above one group's measured value. This design may miss by another amount.", "quench_ps": 13.8, "partly_crystallised": false, "strongest_bragg_peak_of_the_cations": 0.339, "barriers_ev": {"electrons": 0.517, "holes": 1.209}, "r2scan_gap_at_one_k_point_ev": 2.371, "largest_force_left_ev_angstrom": 0.064, "structure_from_learned_potential": {"lattice_angstrom": [[9.567, 5.524, 0.0], [-9.567, 5.524, 0.0], [0.0, 0.0, 45.949]], "sites_fractional": [["Ga", 0.9983, 0.4982, 0.6122], ["Ga", 0.1613, 0.827, 0.6116], ["Ga", 0.9921, 0.9955, 0.6113], ["Ga", 0.1639, 0.329, 0.6115], ["Ga", 0.3258, 0.662, 0.6088], ["Ga", 0.3309, 0.1644, 0.6113], ["Ga", 0.4956, 0.4968, 0.6101], ["Ga", 0.6592, 0.8276, 0.6074], ["Ga", 0.4971, 0.9965, 0.6101], ["Ga", 0.663, 0.3323, 0.6099], ["Ga", 0.8263, 0.6625, 0.6115], ["Ga", 0.835, 0.1679, 0.6116], ["N", 0.16, 0.6626, 0.5957], ["N", 0.3289, 0.9965, 0.5977], ["N", 0.1621, 0.1605, 0.5972], ["N", 0.3285, 0.4956, 0.5966], ["N", 0.493, 0.8305, 0.5952], ["N", 0.4959, 0.3298, 0.596], ["N", 0.6618, 0.661, 0.5955], ["N", 0.8276, 0.9986, 0.5965], ["N", 0.666, 0.165, 0.5976], ["N", 0.8321, 0.4988, 0.5973], ["N", 0.9945, 0.8299, 0.598], ["N", 0.0006, 0.3334, 0.5969], ["Ga", 0.1653, 0.6659, 0.554], ["Ga", 0.3324, 0.9994, 0.5547], ["Ga", 0.1662, 0.1659, 0.5546], ["Ga", 0.3326, 0.4991, 0.5542], ["Ga", 0.4988, 0.8331, 0.5534], ["Ga", 0.4994, 0.3328, 0.554], ["Ga", 0.6662, 0.6653, 0.5536], ["Ga", 0.8332, 0.0007, 0.5541], ["Ga", 0.6671, 0.1665, 0.5545], ["Ga", 0.834, 0.5003, 0.5546], ["Ga", 0.9993, 0.8329, 0.5549], ["Ga", 0.0006, 0.334, 0.5545], ["N", 0.0, 0.5, 0.5402], ["N", 0.1667, 0.8333, 0.5402], ["N", 0.0, 0.0, 0.5402], ["N", 0.1667, 0.3333, 0.5402], ["N", 0.3333, 0.6667, 0.5402], ["N", 0.3333, 0.1667, 0.5402], ["N", 0.5, 0.5, 0.5402], ["N", 0.6667, 0.8333, 0.5402], ["N", 0.5, 0.0, 0.5402], ["N", 0.6667, 0.3333, 0.5402], ["N", 0.8333, 0.6667, 0.5402], ["N", 0.8333, 0.1667, 0.5402], ["Ga", 0.0, 0.5, 0.4976], ["Ga", 0.1667, 0.8333, 0.4976], ["Ga", 0.0, 0.0, 0.4976], ["Ga", 0.1667, 0.3333, 0.4976], ["Ga", 0.3333, 0.6667, 0.4976], ["Ga", 0.3333, 0.1667, 0.4976], ["Ga", 0.5, 0.5, 0.4976], ["Ga", 0.6667, 0.8333, 0.4976], ["Ga", 0.5, 0.0, 0.4976], ["Ga", 0.6667, 0.3333, 0.4976], ["Ga", 0.8333, 0.6667, 0.4976], ["Ga", 0.8333, 0.1667, 0.4976], ["N", 0.1667, 0.6667, 0.4836], ["N", 0.3333, 1.0, 0.4836], ["N", 0.1667, 0.1667, 0.4836], ["N", 0.3333, 0.5, 0.4836], ["N", 0.5, 0.8333, 0.4836], ["N", 0.5, 0.3333, 0.4836], ["N", 0.6667, 0.6667, 0.4836], ["N", 0.8333, 1.0, 0.4836], ["N", 0.6667, 0.1667, 0.4836], ["N", 0.8333, 0.5, 0.4836], ["N", 0.0, 0.8333, 0.4836], ["N", 1.0, 0.3333, 0.4836], ["Ga", 0.1667, 0.6667, 0.4411], ["Ga", 0.3333, 1.0, 0.4411], ["Ga", 0.1667, 0.1667, 0.4411], ["Ga", 0.3333, 0.5, 0.4411], ["Ga", 0.5, 0.8333, 0.4411], ["Ga", 0.5, 0.3333, 0.4411], ["Ga", 0.6667, 0.6667, 0.4411], ["Ga", 0.8333, 1.0, 0.4411], ["Ga", 0.6667, 0.1667, 0.4411], ["Ga", 0.8333, 0.5, 0.4411], ["Ga", 0.0, 0.8333, 0.4411], ["Ga", 1.0, 0.3333, 0.4411], ["N", 0.0, 0.5, 0.4271], ["N", 0.1667, 0.8333, 0.4271], ["N", 0.0, 0.0, 0.4271], ["N", 0.1667, 0.3333, 0.4271], ["N", 0.3333, 0.6667, 0.4271], ["N", 0.3333, 0.1667, 0.4271], ["N", 0.5, 0.5, 0.4271], ["N", 0.6667, 0.8333, 0.4271], ["N", 0.5, 0.0, 0.4271], ["N", 0.6667, 0.3333, 0.4271], ["N", 0.8333, 0.6667, 0.4271], ["N", 0.8333, 0.1667, 0.4271], ["Ga", 0.0, 0.5, 0.3845], ["Ga", 0.1667, 0.8333, 0.3845], ["Ga", 0.0, 0.0, 0.3845], ["Ga", 0.1667, 0.3333, 0.3845], ["Ga", 0.3333, 0.6667, 0.3845], ["Ga", 0.3333, 0.1667, 0.3845], ["Ga", 0.5, 0.5, 0.3845], ["Ga", 0.6667, 0.8333, 0.3845], ["Ga", 0.5, 0.0, 0.3845], ["Ga", 0.6667, 0.3333, 0.3845], ["Ga", 0.8333, 0.6667, 0.3845], ["Ga", 0.8333, 0.1667, 0.3845], ["N", 0.1667, 0.6667, 0.3706], ["N", 0.3333, 1.0, 0.3706], ["N", 0.1667, 0.1667, 0.3706], ["N", 0.3333, 0.5, 0.3706], ["N", 0.5, 0.8333, 0.3706], ["N", 0.5, 0.3333, 0.3706], ["N", 0.6667, 0.6667, 0.3706], ["N", 0.8333, 1.0, 0.3706], ["N", 0.6667, 0.1667, 0.3706], ["N", 0.8333, 0.5, 0.3706], ["N", 0.0, 0.8333, 0.3706], ["N", 1.0, 0.3333, 0.3706], ["H", 0.3333, 1.0, 0.3484], ["H", 0.1667, 0.1667, 0.3484], ["H", 0.3333, 0.5, 0.3484], ["H", 0.5, 0.8333, 0.3484], ["H", 0.6667, 0.6667, 0.3484], ["H", 0.6667, 0.1667, 0.3484], ["H", 0.8333, 0.5, 0.3484], ["H", 0.0, 0.8333, 0.3484], ["H", 1.0, 0.3333, 0.3484], ["Ga", 0.0007, 0.4998, 0.0006], ["Ga", 0.1715, 0.8347, 0.0017], ["Ga", 0.0018, 0.0025, 0.0019], ["Ga", 0.1642, 0.332, 0.9995], ["Ga", 0.3349, 0.6677, 0.9998], ["Ga", 0.336, 0.1666, 0.9993], ["Ga", 0.5008, 0.5043, 0.9991], ["Ga", 0.6676, 0.8361, 0.0009], ["Ga", 0.5036, 0.0022, 0.0007], ["Ga", 0.6678, 0.3348, 0.9947], ["Ga", 0.8368, 0.6728, 0.0001], ["Ga", 0.8362, 0.1692, 0.0004], ["N", 0.1681, 0.6648, 0.0146], ["N", 0.337, 0.0011, 0.0151], ["N", 0.1698, 0.1691, 0.0137], ["N", 0.3325, 0.4994, 0.0129], ["N", 0.4999, 0.8327, 0.0142], ["N", 0.5042, 0.3381, 0.0119], ["N", 0.6676, 0.6691, 0.0142], ["N", 0.8326, 0.0017, 0.0149], ["N", 0.6693, 0.1732, 0.013], ["N", 0.8327, 0.5015, 0.0121], ["N", 0.0041, 0.8352, 0.0144], ["N", 0.0008, 0.3347, 0.0148], ["Ga", 0.167, 0.6661, 0.0567], ["Ga", 0.3341, 0.0004, 0.0568], ["Ga", 0.1678, 0.1675, 0.0563], ["Ga", 0.3333, 0.4998, 0.0559], ["Ga", 0.4998, 0.8332, 0.0566], ["Ga", 0.5015, 0.3341, 0.0551], ["Ga", 0.6666, 0.6668, 0.0565], ["Ga", 0.8329, 0.0004, 0.0569], ["Ga", 0.6672, 0.1687, 0.0557], ["Ga", 0.8323, 0.4993, 0.0554], ["Ga", 0.0005, 0.8331, 0.0567], ["Ga", 0.0003, 0.3335, 0.0567], ["N", 0.0, 0.5, 0.0705], ["N", 0.1667, 0.8333, 0.0705], ["N", 0.0, 0.0, 0.0705], ["N", 0.1667, 0.3333, 0.0705], ["N", 0.3333, 0.6667, 0.0705], ["N", 0.3333, 0.1667, 0.0705], ["N", 0.5, 0.5, 0.0705], ["N", 0.6667, 0.8333, 0.0705], ["N", 0.5, 0.0, 0.0705], ["N", 0.6667, 0.3333, 0.0705], ["N", 0.8333, 0.6667, 0.0705], ["N", 0.8333, 0.1667, 0.0705], ["Ga", 0.0, 0.5, 0.113], ["Ga", 0.1667, 0.8333, 0.113], ["Ga", 0.0, 0.0, 0.113], ["Ga", 0.1667, 0.3333, 0.113], ["Ga", 0.3333, 0.6667, 0.113], ["Ga", 0.3333, 0.1667, 0.113], ["Ga", 0.5, 0.5, 0.113], ["Ga", 0.6667, 0.8333, 0.113], ["Ga", 0.5, 0.0, 0.113], ["Ga", 0.6667, 0.3333, 0.113], ["Ga", 0.8333, 0.6667, 0.113], ["Ga", 0.8333, 0.1667, 0.113], ["N", 0.1667, 0.6667, 0.127], ["N", 0.3333, 1.0, 0.127], ["N", 0.1667, 0.1667, 0.127], ["N", 0.3333, 0.5, 0.127], ["N", 0.5, 0.8333, 0.127], ["N", 0.5, 0.3333, 0.127], ["N", 0.6667, 0.6667, 0.127], ["N", 0.8333, 1.0, 0.127], ["N", 0.6667, 0.1667, 0.127], ["N", 0.8333, 0.5, 0.127], ["N", 0.0, 0.8333, 0.127], ["N", 1.0, 0.3333, 0.127], ["Ga", 0.1667, 0.6667, 0.1696], ["Ga", 0.3333, 1.0, 0.1696], ["Ga", 0.1667, 0.1667, 0.1696], ["Ga", 0.3333, 0.5, 0.1696], ["Ga", 0.5, 0.8333, 0.1696], ["Ga", 0.5, 0.3333, 0.1696], ["Ga", 0.6667, 0.6667, 0.1696], ["Ga", 0.8333, 1.0, 0.1696], ["Ga", 0.6667, 0.1667, 0.1696], ["Ga", 0.8333, 0.5, 0.1696], ["Ga", 0.0, 0.8333, 0.1696], ["Ga", 1.0, 0.3333, 0.1696], ["N", 0.0, 0.5, 0.1835], ["N", 0.1667, 0.8333, 0.1835], ["N", 0.0, 0.0, 0.1835], ["N", 0.1667, 0.3333, 0.1835], ["N", 0.3333, 0.6667, 0.1835], ["N", 0.3333, 0.1667, 0.1835], ["N", 0.5, 0.5, 0.1835], ["N", 0.6667, 0.8333, 0.1835], ["N", 0.5, 0.0, 0.1835], ["N", 0.6667, 0.3333, 0.1835], ["N", 0.8333, 0.6667, 0.1835], ["N", 0.8333, 0.1667, 0.1835], ["Ga", 0.0, 0.5, 0.2261], ["Ga", 0.1667, 0.8333, 0.2261], ["Ga", 0.0, 0.0, 0.2261], ["Ga", 0.1667, 0.3333, 0.2261], ["Ga", 0.3333, 0.6667, 0.2261], ["Ga", 0.3333, 0.1667, 0.2261], ["Ga", 0.5, 0.5, 0.2261], ["Ga", 0.6667, 0.8333, 0.2261], ["Ga", 0.5, 0.0, 0.2261], ["Ga", 0.6667, 0.3333, 0.2261], ["Ga", 0.8333, 0.6667, 0.2261], ["Ga", 0.8333, 0.1667, 0.2261], ["N", 0.1667, 0.6667, 0.24], ["N", 0.3333, 1.0, 0.24], ["N", 0.1667, 0.1667, 0.24], ["N", 0.3333, 0.5, 0.24], ["N", 0.5, 0.8333, 0.24], ["N", 0.5, 0.3333, 0.24], ["N", 0.6667, 0.6667, 0.24], ["N", 0.8333, 1.0, 0.24], ["N", 0.6667, 0.1667, 0.24], ["N", 0.8333, 0.5, 0.24], ["N", 0.0, 0.8333, 0.24], ["N", 1.0, 0.3333, 0.24], ["H", 0.3333, 1.0, 0.2622], ["H", 0.1667, 0.1667, 0.2622], ["H", 0.3333, 0.5, 0.2622], ["H", 0.5, 0.8333, 0.2622], ["H", 0.6667, 0.6667, 0.2622], ["H", 0.6667, 0.1667, 0.2622], ["H", 0.8333, 0.5, 0.2622], ["H", 0.0, 0.8333, 0.2622], ["H", 1.0, 0.3333, 0.2622], ["O", 0.6875, 0.4914, 0.75], ["Ti", 0.4856, 0.8224, 0.6668], ["O", 0.2047, 0.784, 0.9103], ["O", 0.0424, 0.7391, 0.8642], ["O", 0.8224, 0.4805, 0.6953], ["O", 0.7686, 0.7643, 0.8094], ["O", 0.1294, 0.321, 0.9598], ["O", 0.6559, 0.3364, 0.65], ["O", 0.5043, 0.334, 0.696], ["O", 0.3448, 0.8254, 0.8575], ["O", 0.2481, 0.8911, 0.7625], ["O", 0.5344, 0.5971, 0.7612], ["O", 0.9744, 0.8772, 0.9111], ["Ti", 0.6941, 0.3078, 0.9099], ["O", 0.5556, 0.4002, 0.8999], ["Ti", 0.9394, 0.8314, 0.8428], ["O", 0.0827, 0.9827, 0.8631], ["Ti", 0.9622, 0.493, 0.8036], ["Ti", 0.8599, 0.5374, 0.8699], ["O", 0.6981, 0.1937, 0.6929], ["O", 0.1384, 0.5035, 0.9149], ["O", 0.3161, 0.3416, 0.8752], ["O", 0.1393, 0.3548, 0.751], ["O", 0.4694, 0.4624, 0.6499], ["Ti", 0.883, 0.3368, 0.6812], ["Ti", 0.7047, 0.8701, 0.8234], ["Ti", 0.6808, 0.4885, 0.6746], ["O", 0.5214, 0.0025, 0.961], ["O", 0.6198, 0.7939, 0.6462], ["O", 0.5867, 0.1462, 0.8013], ["O", 0.5327, 0.9438, 0.7463], ["Sc", 0.6778, 0.0452, 0.9321], ["Sc", 0.6042, 0.298, 0.8289], ["O", 0.3402, 0.7586, 0.6956], ["O", 0.9973, 0.5895, 0.7665], ["Sc", 0.7261, 0.0528, 0.7165], ["O", 0.8463, 0.9421, 0.8518], ["O", 0.0445, 0.0852, 0.7536], ["Ti", 0.0916, 0.7811, 0.7807], ["O", 0.3179, 0.67, 0.6487], ["Sc", 0.6781, 0.5326, 0.9365], ["O", 0.6308, 0.595, 0.6999], ["Ti", 0.1595, 0.67, 0.6747], ["O", 0.9645, 0.9829, 0.9632], ["Sc", 0.9532, 0.1939, 0.7748], ["O", 0.9513, 0.9887, 0.6509], ["O", 0.044, 0.8546, 0.8122], ["Ti", 0.1682, 0.678, 0.8479], ["Ti", 0.3936, 0.2331, 0.8864], ["O", 0.8378, 0.5238, 0.9084], ["Ti", 0.8398, 0.8605, 0.9397], ["O", 0.267, 0.0604, 0.9045], ["Ti", 0.4315, 0.7447, 0.8764], ["O", 0.8894, 0.7835, 0.7081], ["O", 0.338, 0.6732, 0.7474], ["Ti", 0.3143, 0.8655, 0.7262], ["O", 0.7832, 0.6483, 0.8595], ["O", 0.7341, 0.8725, 0.7491], ["O", 0.8222, 0.6947, 0.9603], ["O", 0.6613, 0.841, 0.9595], ["Sc", 0.6739, 0.5652, 0.7917], ["O", 0.6085, 0.8591, 0.6968], ["O", 0.8451, 0.1841, 0.9605], ["O", 0.8819, 0.2022, 0.6512], ["Ti", 0.3387, 0.3212, 0.6719], ["Ti", 0.1243, 0.8855, 0.894], ["O", 0.9871, 0.5049, 0.8471], ["Sc", 0.3633, 0.0082, 0.9394], ["O", 0.1678, 0.1726, 0.6975], ["O", 0.1707, 0.2955, 0.6516], ["O", 0.3376, 0.6686, 0.9577], ["O", 0.5417, 0.1365, 0.9115], ["O", 0.5178, 0.8426, 0.9098], ["Ti", 0.904, 0.9044, 0.7377], ["O", 0.788, 0.0443, 0.8037], ["O", 0.0639, 0.2582, 0.9002], ["Ti", 0.222, 0.4345, 0.8884], ["O", 0.9796, 0.3473, 0.7996], ["Ti", 0.5286, 0.7635, 0.7582], ["O", 0.1468, 0.79, 0.6508], ["O", 0.5575, 0.4637, 0.827], ["O", 0.7208, 0.3511, 0.8663], ["O", 0.0923, 0.5047, 0.7033], ["Ti", 0.6361, 0.0443, 0.7813], ["Sc", 0.9189, 0.633, 0.7273], ["Ti", 0.2254, 0.5106, 0.7265], ["O", 0.0067, 0.4966, 0.6526], ["O", 0.9462, 0.2441, 0.7025], ["O", 0.6647, 0.6905, 0.9145], ["O", 0.3495, 0.1766, 0.6519], ["Sc", 0.7593, 0.8035, 0.6788], ["O", 0.814, 0.9872, 0.9149], ["Sc", 0.9679, 0.0519, 0.8874], ["O", 0.6768, 0.3613, 0.9535], ["Ti", 0.0023, 0.1438, 0.6747], ["O", 0.9461, 0.786, 0.7598], ["O", 0.7831, 0.4661, 0.8073], ["Ti", 0.1773, 0.6602, 0.9418], ["Ti", 0.0042, 0.3261, 0.9369], ["O", 0.3441, 0.1422, 0.961], ["O", 0.1243, 0.7495, 0.711], ["O", 0.5634, 0.7406, 0.8526], ["Ti", 0.5347, 0.4653, 0.7314], ["O", 0.5013, 0.9863, 0.6511], ["O", 0.4344, 0.1897, 0.8536], ["Ti", 0.5204, 0.69, 0.9349], ["O", 0.3788, 0.2981, 0.7489], ["O", 0.7798, 0.647, 0.651], ["Sc", 0.5076, 0.1578, 0.6776], ["O", 0.1952, 0.8187, 0.9625], ["O", 0.0219, 0.5043, 0.9599], ["Sc", 0.567, 0.552, 0.8674], ["O", 0.782, 0.1604, 0.7554], ["O", 0.1467, 0.6784, 0.8095], ["O", 0.8178, 0.2518, 0.9125], ["O", 0.5504, 0.8356, 0.795], ["O", 0.8756, 0.9987, 0.7021], ["O", 0.248, 0.5658, 0.8601], ["O", 0.5147, 0.544, 0.9588], ["Ti", 0.2089, 0.2412, 0.7354], ["O", 0.3833, 0.023, 0.7079], ["O", 0.4064, 0.5806, 0.9006], ["O", 0.3258, 0.4353, 0.7094]]}, "structure_after_r2scan": {"lattice_angstrom": [[9.567, 5.524, 0.0], [-9.567, 5.524, 0.0], [0.0, 0.0, 45.949]], "sites_fractional": [["Ga", 0.9999, 0.4987, 0.6114], ["Ga", 0.1624, 0.8276, 0.6117], ["Ga", 0.9935, 0.9965, 0.6115], ["Ga", 0.1658, 0.33, 0.6112], ["Ga", 0.3277, 0.6638, 0.6085], ["Ga", 0.3329, 0.1652, 0.6112], ["Ga", 0.497, 0.4977, 0.61], ["Ga", 0.66, 0.828, 0.6078], ["Ga", 0.4991, 0.9976, 0.6103], ["Ga", 0.6647, 0.3339, 0.6101], ["Ga", 0.8278, 0.6641, 0.6114], ["Ga", 0.8369, 0.1691, 0.6119], ["N", 0.1615, 0.6638, 0.5957], ["N", 0.3305, 0.9969, 0.5979], ["N", 0.1638, 0.1612, 0.5973], ["N", 0.33, 0.497, 0.5967], ["N", 0.4949, 0.8318, 0.5952], ["N", 0.4975, 0.3308, 0.596], ["N", 0.663, 0.6623, 0.5956], ["N", 0.8286, 0.9992, 0.5968], ["N", 0.6678, 0.1665, 0.5978], ["N", 0.8335, 0.5003, 0.5974], ["N", 0.9962, 0.8311, 0.5981], ["N", 0.0021, 0.3337, 0.5968], ["Ga", 0.1655, 0.6662, 0.5539], ["Ga", 0.3326, 0.9995, 0.5548], ["Ga", 0.1664, 0.1659, 0.5546], ["Ga", 0.3327, 0.4992, 0.5541], ["Ga", 0.4991, 0.8334, 0.5534], ["Ga", 0.4996, 0.3329, 0.554], ["Ga", 0.6663, 0.6655, 0.5537], ["Ga", 0.8333, 0.0007, 0.5543], ["Ga", 0.6674, 0.1667, 0.5547], ["Ga", 0.834, 0.5005, 0.5546], ["Ga", 0.9995, 0.8331, 0.5549], ["Ga", 0.0007, 0.3339, 0.5544], ["N", 0.0, 0.5, 0.5402], ["N", 0.1667, 0.8333, 0.5402], ["N", 0.0, 0.0, 0.5402], ["N", 0.1667, 0.3333, 0.5402], ["N", 0.3333, 0.6667, 0.5402], ["N", 0.3333, 0.1667, 0.5402], ["N", 0.5, 0.5, 0.5402], ["N", 0.6667, 0.8333, 0.5402], ["N", 0.5, 0.0, 0.5402], ["N", 0.6667, 0.3333, 0.5402], ["N", 0.8333, 0.6667, 0.5402], ["N", 0.8333, 0.1667, 0.5402], ["Ga", 0.0, 0.5, 0.4976], ["Ga", 0.1667, 0.8333, 0.4976], ["Ga", 0.0, 0.0, 0.4976], ["Ga", 0.1667, 0.3333, 0.4976], ["Ga", 0.3333, 0.6667, 0.4976], ["Ga", 0.3333, 0.1667, 0.4976], ["Ga", 0.5, 0.5, 0.4976], ["Ga", 0.6667, 0.8333, 0.4976], ["Ga", 0.5, 0.0, 0.4976], ["Ga", 0.6667, 0.3333, 0.4976], ["Ga", 0.8333, 0.6667, 0.4976], ["Ga", 0.8333, 0.1667, 0.4976], ["N", 0.1667, 0.6667, 0.4836], ["N", 0.3333, 1.0, 0.4836], ["N", 0.1667, 0.1667, 0.4836], ["N", 0.3333, 0.5, 0.4836], ["N", 0.5, 0.8333, 0.4836], ["N", 0.5, 0.3333, 0.4836], ["N", 0.6667, 0.6667, 0.4836], ["N", 0.8333, 1.0, 0.4836], ["N", 0.6667, 0.1667, 0.4836], ["N", 0.8333, 0.5, 0.4836], ["N", 0.0, 0.8333, 0.4836], ["N", 1.0, 0.3333, 0.4836], ["Ga", 0.1667, 0.6667, 0.4411], ["Ga", 0.3333, 1.0, 0.4411], ["Ga", 0.1667, 0.1667, 0.4411], ["Ga", 0.3333, 0.5, 0.4411], ["Ga", 0.5, 0.8333, 0.4411], ["Ga", 0.5, 0.3333, 0.4411], ["Ga", 0.6667, 0.6667, 0.4411], ["Ga", 0.8333, 1.0, 0.4411], ["Ga", 0.6667, 0.1667, 0.4411], ["Ga", 0.8333, 0.5, 0.4411], ["Ga", 0.0, 0.8333, 0.4411], ["Ga", 1.0, 0.3333, 0.4411], ["N", 0.0, 0.5, 0.4271], ["N", 0.1667, 0.8333, 0.4271], ["N", 0.0, 0.0, 0.4271], ["N", 0.1667, 0.3333, 0.4271], ["N", 0.3333, 0.6667, 0.4271], ["N", 0.3333, 0.1667, 0.4271], ["N", 0.5, 0.5, 0.4271], ["N", 0.6667, 0.8333, 0.4271], ["N", 0.5, 0.0, 0.4271], ["N", 0.6667, 0.3333, 0.4271], ["N", 0.8333, 0.6667, 0.4271], ["N", 0.8333, 0.1667, 0.4271], ["Ga", 0.0, 0.5, 0.3845], ["Ga", 0.1667, 0.8333, 0.3845], ["Ga", 0.0, 0.0, 0.3845], ["Ga", 0.1667, 0.3333, 0.3845], ["Ga", 0.3333, 0.6667, 0.3845], ["Ga", 0.3333, 0.1667, 0.3845], ["Ga", 0.5, 0.5, 0.3845], ["Ga", 0.6667, 0.8333, 0.3845], ["Ga", 0.5, 0.0, 0.3845], ["Ga", 0.6667, 0.3333, 0.3845], ["Ga", 0.8333, 0.6667, 0.3845], ["Ga", 0.8333, 0.1667, 0.3845], ["N", 0.1667, 0.6667, 0.3706], ["N", 0.3333, 1.0, 0.3706], ["N", 0.1667, 0.1667, 0.3706], ["N", 0.3333, 0.5, 0.3706], ["N", 0.5, 0.8333, 0.3706], ["N", 0.5, 0.3333, 0.3706], ["N", 0.6667, 0.6667, 0.3706], ["N", 0.8333, 1.0, 0.3706], ["N", 0.6667, 0.1667, 0.3706], ["N", 0.8333, 0.5, 0.3706], ["N", 0.0, 0.8333, 0.3706], ["N", 1.0, 0.3333, 0.3706], ["H", 0.3333, 1.0, 0.3484], ["H", 0.1667, 0.1667, 0.3484], ["H", 0.3333, 0.5, 0.3484], ["H", 0.5, 0.8333, 0.3484], ["H", 0.6667, 0.6667, 0.3484], ["H", 0.6667, 0.1667, 0.3484], ["H", 0.8333, 0.5, 0.3484], ["H", 0.0, 0.8333, 0.3484], ["H", 1.0, 0.3333, 0.3484], ["Ga", 0.0026, 0.501, 0.0007], ["Ga", 0.1737, 0.8357, 0.0018], ["Ga", 0.0028, 0.0029, 0.0021], ["Ga", 0.166, 0.3328, 0.9998], ["Ga", 0.3366, 0.6685, 0.9999], ["Ga", 0.3377, 0.1674, 0.9993], ["Ga", 0.5025, 0.5053, 0.9993], ["Ga", 0.6692, 0.8368, 0.0009], ["Ga", 0.5057, 0.0028, 0.0009], ["Ga", 0.6691, 0.3356, 0.995], ["Ga", 0.8379, 0.6735, 0.0001], ["Ga", 0.8377, 0.1705, 0.0005], ["N", 0.17, 0.6657, 0.0146], ["N", 0.339, 0.0021, 0.0151], ["N", 0.1711, 0.1695, 0.0137], ["N", 0.3342, 0.5004, 0.013], ["N", 0.5016, 0.8332, 0.0143], ["N", 0.5057, 0.3391, 0.012], ["N", 0.6693, 0.6702, 0.0143], ["N", 0.834, 0.0026, 0.0148], ["N", 0.6712, 0.1742, 0.0132], ["N", 0.8344, 0.5024, 0.0121], ["N", 0.0058, 0.8359, 0.0143], ["N", 0.0026, 0.3359, 0.0148], ["Ga", 0.1672, 0.6662, 0.0567], ["Ga", 0.3343, 0.0006, 0.0568], ["Ga", 0.168, 0.1675, 0.0563], ["Ga", 0.3334, 0.5, 0.056], ["Ga", 0.4999, 0.8333, 0.0566], ["Ga", 0.5017, 0.3343, 0.0552], ["Ga", 0.6668, 0.667, 0.0565], ["Ga", 0.8329, 0.0005, 0.0569], ["Ga", 0.6674, 0.1688, 0.0558], ["Ga", 0.8325, 0.4994, 0.0554], ["Ga", 0.0006, 0.8332, 0.0567], ["Ga", 0.0004, 0.3336, 0.0567], ["N", 0.0, 0.5, 0.0705], ["N", 0.1667, 0.8333, 0.0705], ["N", 0.0, 0.0, 0.0705], ["N", 0.1667, 0.3333, 0.0705], ["N", 0.3333, 0.6667, 0.0705], ["N", 0.3333, 0.1667, 0.0705], ["N", 0.5, 0.5, 0.0705], ["N", 0.6667, 0.8333, 0.0705], ["N", 0.5, 0.0, 0.0705], ["N", 0.6667, 0.3333, 0.0705], ["N", 0.8333, 0.6667, 0.0705], ["N", 0.8333, 0.1667, 0.0705], ["Ga", 0.0, 0.5, 0.113], ["Ga", 0.1667, 0.8333, 0.113], ["Ga", 0.0, 0.0, 0.113], ["Ga", 0.1667, 0.3333, 0.113], ["Ga", 0.3333, 0.6667, 0.113], ["Ga", 0.3333, 0.1667, 0.113], ["Ga", 0.5, 0.5, 0.113], ["Ga", 0.6667, 0.8333, 0.113], ["Ga", 0.5, 0.0, 0.113], ["Ga", 0.6667, 0.3333, 0.113], ["Ga", 0.8333, 0.6667, 0.113], ["Ga", 0.8333, 0.1667, 0.113], ["N", 0.1667, 0.6667, 0.127], ["N", 0.3333, 1.0, 0.127], ["N", 0.1667, 0.1667, 0.127], ["N", 0.3333, 0.5, 0.127], ["N", 0.5, 0.8333, 0.127], ["N", 0.5, 0.3333, 0.127], ["N", 0.6667, 0.6667, 0.127], ["N", 0.8333, 1.0, 0.127], ["N", 0.6667, 0.1667, 0.127], ["N", 0.8333, 0.5, 0.127], ["N", 0.0, 0.8333, 0.127], ["N", 1.0, 0.3333, 0.127], ["Ga", 0.1667, 0.6667, 0.1696], ["Ga", 0.3333, 1.0, 0.1696], ["Ga", 0.1667, 0.1667, 0.1696], ["Ga", 0.3333, 0.5, 0.1696], ["Ga", 0.5, 0.8333, 0.1696], ["Ga", 0.5, 0.3333, 0.1696], ["Ga", 0.6667, 0.6667, 0.1696], ["Ga", 0.8333, 1.0, 0.1696], ["Ga", 0.6667, 0.1667, 0.1696], ["Ga", 0.8333, 0.5, 0.1696], ["Ga", 0.0, 0.8333, 0.1696], ["Ga", 1.0, 0.3333, 0.1696], ["N", 0.0, 0.5, 0.1835], ["N", 0.1667, 0.8333, 0.1835], ["N", 0.0, 0.0, 0.1835], ["N", 0.1667, 0.3333, 0.1835], ["N", 0.3333, 0.6667, 0.1835], ["N", 0.3333, 0.1667, 0.1835], ["N", 0.5, 0.5, 0.1835], ["N", 0.6667, 0.8333, 0.1835], ["N", 0.5, 0.0, 0.1835], ["N", 0.6667, 0.3333, 0.1835], ["N", 0.8333, 0.6667, 0.1835], ["N", 0.8333, 0.1667, 0.1835], ["Ga", 0.0, 0.5, 0.2261], ["Ga", 0.1667, 0.8333, 0.2261], ["Ga", 0.0, 0.0, 0.2261], ["Ga", 0.1667, 0.3333, 0.2261], ["Ga", 0.3333, 0.6667, 0.2261], ["Ga", 0.3333, 0.1667, 0.2261], ["Ga", 0.5, 0.5, 0.2261], ["Ga", 0.6667, 0.8333, 0.2261], ["Ga", 0.5, 0.0, 0.2261], ["Ga", 0.6667, 0.3333, 0.2261], ["Ga", 0.8333, 0.6667, 0.2261], ["Ga", 0.8333, 0.1667, 0.2261], ["N", 0.1667, 0.6667, 0.24], ["N", 0.3333, 1.0, 0.24], ["N", 0.1667, 0.1667, 0.24], ["N", 0.3333, 0.5, 0.24], ["N", 0.5, 0.8333, 0.24], ["N", 0.5, 0.3333, 0.24], ["N", 0.6667, 0.6667, 0.24], ["N", 0.8333, 1.0, 0.24], ["N", 0.6667, 0.1667, 0.24], ["N", 0.8333, 0.5, 0.24], ["N", 0.0, 0.8333, 0.24], ["N", 1.0, 0.3333, 0.24], ["H", 0.3333, 1.0, 0.2622], ["H", 0.1667, 0.1667, 0.2622], ["H", 0.3333, 0.5, 0.2622], ["H", 0.5, 0.8333, 0.2622], ["H", 0.6667, 0.6667, 0.2622], ["H", 0.6667, 0.1667, 0.2622], ["H", 0.8333, 0.5, 0.2622], ["H", 0.0, 0.8333, 0.2622], ["H", 1.0, 0.3333, 0.2622], ["O", 0.6966, 0.5017, 0.7502], ["Ti", 0.4912, 0.8269, 0.6676], ["O", 0.2087, 0.7865, 0.9102], ["O", 0.0506, 0.7468, 0.864], ["O", 0.8305, 0.4914, 0.6951], ["O", 0.7791, 0.7708, 0.8101], ["O", 0.1357, 0.3254, 0.9601], ["O", 0.6623, 0.3423, 0.6502], ["O", 0.5088, 0.3391, 0.6959], ["O", 0.3529, 0.8315, 0.8585], ["O", 0.2652, 0.8966, 0.7628], ["O", 0.5423, 0.6048, 0.7615], ["O", 0.9819, 0.8816, 0.9115], ["Ti", 0.7003, 0.3101, 0.9097], ["O", 0.5585, 0.4018, 0.8997], ["Ti", 0.9482, 0.8373, 0.8427], ["O", 0.0912, 0.9903, 0.8635], ["Ti", 0.9707, 0.5037, 0.8042], ["Ti", 0.8683, 0.5439, 0.8704], ["O", 0.7089, 0.2057, 0.6936], ["O", 0.1448, 0.5082, 0.9149], ["O", 0.3166, 0.3431, 0.8744], ["O", 0.1469, 0.3726, 0.7503], ["O", 0.474, 0.4665, 0.6497], ["Ti", 0.894, 0.348, 0.6815], ["Ti", 0.7165, 0.8788, 0.8238], ["Ti", 0.6867, 0.495, 0.6745], ["O", 0.5261, 0.0037, 0.9614], ["O", 0.6207, 0.7958, 0.6467], ["O", 0.6007, 0.1553, 0.8016], ["O", 0.5498, 0.9513, 0.747], ["Sc", 0.6836, 0.0495, 0.9323], ["Sc", 0.6118, 0.3052, 0.829], ["O", 0.3421, 0.7416, 0.6967], ["O", 0.0053, 0.6005, 0.767], ["Sc", 0.7368, 0.064, 0.7166], ["O", 0.8554, 0.9492, 0.8521], ["O", 0.0535, 0.1011, 0.7532], ["Ti", 0.1052, 0.7914, 0.7806], ["O", 0.3206, 0.6761, 0.6483], ["Sc", 0.6805, 0.5326, 0.9368], ["O", 0.6352, 0.601, 0.6997], ["Ti", 0.1661, 0.6696, 0.6735], ["O", 0.9685, 0.9849, 0.9632], ["Sc", 0.9665, 0.2067, 0.7754], ["O", 0.9542, 0.9913, 0.6511], ["O", 0.0543, 0.862, 0.8124], ["Ti", 0.1769, 0.6852, 0.8484], ["Ti", 0.3964, 0.2384, 0.8857], ["O", 0.8427, 0.5275, 0.9088], ["Ti", 0.8448, 0.8625, 0.9398], ["O", 0.2774, 0.0653, 0.9046], ["Ti", 0.4381, 0.7475, 0.8767], ["O", 0.8937, 0.788, 0.7083], ["O", 0.3465, 0.685, 0.7487], ["Ti", 0.3212, 0.8613, 0.7265], ["O", 0.7926, 0.6559, 0.8601], ["O", 0.7451, 0.8764, 0.7498], ["O", 0.8246, 0.6957, 0.9603], ["O", 0.6656, 0.8413, 0.9595], ["Sc", 0.68, 0.5726, 0.7921], ["O", 0.617, 0.8702, 0.6969], ["O", 0.8503, 0.1865, 0.9607], ["O", 0.8863, 0.2046, 0.6514], ["Ti", 0.3455, 0.3236, 0.6716], ["Ti", 0.1319, 0.8921, 0.894], ["O", 0.9958, 0.512, 0.8479], ["Sc", 0.3699, 0.0114, 0.9398], ["O", 0.1771, 0.1823, 0.6975], ["O", 0.1753, 0.2985, 0.6513], ["O", 0.3422, 0.6704, 0.9578], ["O", 0.553, 0.1361, 0.9122], ["O", 0.5212, 0.8427, 0.9103], ["Ti", 0.9149, 0.9159, 0.7372], ["O", 0.8021, 0.0535, 0.8037], ["O", 0.0701, 0.2632, 0.9011], ["Ti", 0.2271, 0.4388, 0.8883], ["O", 0.99, 0.3589, 0.8005], ["Ti", 0.5386, 0.7736, 0.7591], ["O", 0.1487, 0.791, 0.651], ["O", 0.5663, 0.4717, 0.8276], ["O", 0.7283, 0.3577, 0.8663], ["O", 0.0899, 0.509, 0.7029], ["Ti", 0.6511, 0.054, 0.7817], ["Sc", 0.9315, 0.6434, 0.7274], ["Ti", 0.235, 0.527, 0.7254], ["O", 0.0121, 0.4979, 0.6519], ["O", 0.9566, 0.2507, 0.7021], ["O", 0.6686, 0.6911, 0.9144], ["O", 0.356, 0.18, 0.6519], ["Sc", 0.7675, 0.8117, 0.6789], ["O", 0.8194, 0.9899, 0.915], ["Sc", 0.9754, 0.0577, 0.8879], ["O", 0.6795, 0.3627, 0.9538], ["Ti", 0.0091, 0.1512, 0.674], ["O", 0.9693, 0.8054, 0.7588], ["O", 0.7912, 0.4755, 0.8078], ["Ti", 0.1823, 0.6633, 0.9418], ["Ti", 0.0107, 0.3302, 0.9374], ["O", 0.3487, 0.1446, 0.9611], ["O", 0.137, 0.7575, 0.7112], ["O", 0.5731, 0.747, 0.8531], ["Ti", 0.5438, 0.4763, 0.7316], ["O", 0.5063, 0.9893, 0.6513], ["O", 0.442, 0.1951, 0.8534], ["Ti", 0.5241, 0.6912, 0.9353], ["O", 0.384, 0.311, 0.7485], ["O", 0.7844, 0.6531, 0.651], ["Sc", 0.5166, 0.1636, 0.6779], ["O", 0.2029, 0.8219, 0.9627], ["O", 0.0274, 0.5071, 0.9601], ["Sc", 0.5781, 0.5612, 0.8677], ["O", 0.7956, 0.1699, 0.7556], ["O", 0.156, 0.6861, 0.81], ["O", 0.826, 0.2576, 0.9128], ["O", 0.5625, 0.8452, 0.796], ["O", 0.8835, 0.0058, 0.7023], ["O", 0.2553, 0.5715, 0.86], ["O", 0.5177, 0.5449, 0.9589], ["Ti", 0.2151, 0.2579, 0.7347], ["O", 0.4019, 0.0173, 0.7068], ["O", 0.4122, 0.5816, 0.9005], ["O", 0.3297, 0.4477, 0.7086]]}, "definitions": "The barrier for holes is the channel's valence edge less the insulator's, and that for electrons is the insulator's conduction edge less the channel's. By our own rule, the glass's valence edge passes over one filled level for every 20 anions, which in oxides usually puts it 0.2 to 0.7 eV under the highest, and with nitrogen can put it further. Its conduction edge passes over up to as many empty levels that are spread over fewer than ten atoms.", "run_times": ["r²SCAN and HSE06 on the channel's crystal (4 atoms): 11 s on 16 vCPUs (Intel Xeon).", "melt, quench and vibrations of the glass with PET-MAD, 6 runs (114 atoms): 959 to 2,454 s each on 4 vCPUs (AMD EPYC, Intel Xeon).", "r²SCAN relaxation of the glass in the DFT code, 6 runs (114 atoms): 148 to 847 s each on 16 vCPUs (AMD EPYC).", "levels of the glass in the DFT code, once with HSE06 and twice with dielectric-dependent PBE0, 6 runs (114 atoms): 301 to 576 s each on 16 vCPUs (AMD EPYC, Intel Xeon).", "melt and quench of the insulator on the channel with PET-MAD, 10 runs (291 atoms): 641 to 2,564 s each on 16 vCPUs (AMD EPYC, Intel Xeon).", "r²SCAN relaxation of the stack in the DFT code, 10 runs (381 atoms): 397 to 714 s each on 16 vCPUs (AMD EPYC, Intel Xeon)."]}